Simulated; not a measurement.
{"formula": "Ba3Rh4Sn16", "space_group": "I4/mmm", "property": "plasma frequency and Fermi velocity", "method": {"name": "r²SCAN", "program": "The DFT code and BoltzTraP2 26.3.1", "known_error": "In our tests on 28 metals, its plasma frequencies missed the measured ones by 13% in the median and were mostly too high, most of all in the magnets Fe and FeSn, at 1.7 and 2.6 times the measured."}, "notes": ["BoltzTraP2 interpolated the bands from 1624 irreducible k-points. The sums over the Fermi surface are at 300 K, without spin–orbit coupling. The plasma frequency is Drude's, unscreened. All electrons are taken to have one mean free path λ, which isn't calculated. Correlations that make electrons heavier are left out.", "The remaining notes are on the crystal's structure and ground state.", "r²SCAN puts grey tin, the reference for Sn, about 0.1 eV per atom too far below white tin, the metal (against the real difference in Mehl et al., arXiv:2010.07168). So a metal's formation energy can be about 0.1 eV too high for each Sn atom, as our fit to measured intermetallics also finds, with a wide scatter. That changes its energy above the hull only where elemental Sn is a competing phase."], "structure": {"cell": {"a": 7.154, "c": 24.516}, "sites": [["Ba", "2a", 0, 0, 0], ["Ba", "4d", 0, 0.5, 0.25], ["Rh", "8g", 0, 0.5, 0.0889], ["Sn", "4e", 0, 0, 0.1976], ["Sn", "4e", 0, 0, 0.3108], ["Sn", "8j", 0.2136, 0.5, 0], ["Sn", "16m", 0.2433, 0.2433, 0.1241]], "relaxed_in": "r²SCAN", "starting_structure": "a guess, made by putting other elements into another crystal's structure, and relaxing or resizing it with learned potentials"}, "values": {"plasma_frequency_eV": 2.9, "rms_fermi_velocity_1e5_m_per_s": 4.34, "resistivity_times_mean_free_path_1e-16_ohm_m2": 28.1, "lowest_plasma_frequency_eV": 2.89, "highest_plasma_frequency_eV": 2.91, "resistivity_times_mean_free_path_along_best_axis_1e-16_ohm_m2": 26.2, "resistivity_times_mean_free_path_along_worst_axis_1e-16_ohm_m2": 29.2}, "ground_state": {"method": "r²SCAN", "program": "dft", "energy_above_hull_meV_per_atom": 44, "magnetic_order": "none"}, "notes_on_the_results": {"notes": ["The plasma frequency is 2.91 eV in the ab plane and 2.89 along c, with a root mean square of 2.90. On their own k-mesh, these sums have 0.47 states per eV and atom at the Fermi level.", "The resistivity times λ is 29.2 × 10⁻¹⁶ Ω m² in the ab plane and 26.2 along c, with a harmonic mean of 28.1."]}, "run_times": {"this_property": ["r²SCAN single point with band energies, 12 runs (23 atoms, 72 k-points): from 20 s (bands at 20 k-points) to 4.5 min (bands at 320 k-points) on 16 vCPUs (Intel Xeon), summing to 30 min.", "BoltzTraP2, band interpolation and Boltzmann transport, 6 runs (23 atoms, 8 bands): from 2 s (20 irreducible k-points) to 16 s (1,624 irreducible k-points) on 4 vCPUs (AMD EPYC), summing to 31 s.", "Together these used 8.0 vCPU-hours."]}}